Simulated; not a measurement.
{"formula": "BaLaAgSeS2", "space_group": "Cmcm", "property": "infrared spectrum", "method": {"name": "r²SCAN+rVV10, from the harmonic vibrations at Γ and the Born charges, with the response to a field in r²SCAN", "program": "dft", "known_error": "In our tests of r²SCAN on 200 measured infrared and Raman lines of 41 crystals, half of the frequencies were within 1.6% and nine in ten within 7%, soft ones worst, but no intensity was compared with a measurement."}, "notes": ["By symmetry, the optical modes are 5Ag + 4B1g + B2g + 5B3g, seen in Raman spectra alone; 6B1u + 6B2u + 4B3u, seen in infrared spectra alone; and 2Au, seen in neither.", "Only a few kinds of bond are examined in naming a mode's motion, so it may also stretch others.", "The lines are at their harmonic, transverse frequencies. Stability away from Γ wasn't calculated. Intensities are areas, averaged over directions and for a mole of the formula as it's written. A relative one has the largest as 100, and is null where symmetry forbids the line. Brackets give the direction of the field that is absorbed. Only the main shares of the kinetic energy are given.", "The remaining notes are on the crystal's structure and ground state.", "r²SCAN+rVV10 puts Cu's and Ag's filled d levels too high, so such a compound's gap is typically 0.6 to 1.1 eV too narrow, and can close."], "structure": {"cell": {"a": 4.264, "b": 13.93, "c": 11.003}, "sites": [["Ag", "4c", 0, 0.4732, 0.25], ["Ba", "4c", 0, 0.759, 0.25], ["La", "4a", 0, 0, 0], ["Se", "4c", 0, 0.0873, 0.25], ["S", "8f", 0, 0.3659, 0.0652]], "relaxed_in": "r²SCAN+rVV10", "starting_structure": "a calculated one from the Open Quantum Materials Database"}, "values": {"infrared_active_lines": 16, "strongest_line_cm-1": 154, "its_intensity_km_per_mol": 522, "total_intensity_km_per_mol": 1863, "highest_polar_longitudinal_frequency_cm-1": 263, "lines": [{"frequency_cm-1": 37, "symmetry": "B1u (∥ c)", "relative_intensity": 3, "raman_active": false, "kinetic_energy": "Ba 48%, La 29%"}, {"frequency_cm-1": 50, "symmetry": "B1g", "relative_intensity": null, "raman_active": true, "kinetic_energy": "Ag 43%, Ba 37%, Se 19%"}, {"frequency_cm-1": 52, "symmetry": "Ag", "relative_intensity": null, "raman_active": true, "kinetic_energy": "Ag 50%, Ba 29%, Se 15%"}, {"frequency_cm-1": 53, "symmetry": "B3g", "relative_intensity": null, "raman_active": true, "kinetic_energy": "Ba 81%"}, {"frequency_cm-1": 64, "symmetry": "Au", "relative_intensity": null, "raman_active": false, "kinetic_energy": "La 82%, S 18%"}, {"frequency_cm-1": 73, "symmetry": "B3u (∥ a)", "relative_intensity": 0, "raman_active": false, "kinetic_energy": "La 44%, Ag 39%"}, {"frequency_cm-1": 82, "symmetry": "B3u (∥ a)", "relative_intensity": 0, "raman_active": false, "kinetic_energy": "Ba 65%, Ag 24%"}, {"frequency_cm-1": 82, "symmetry": "B1g", "relative_intensity": null, "raman_active": true, "kinetic_energy": "Ba 58%, Ag 40%"}, {"frequency_cm-1": 83, "symmetry": "B3g", "relative_intensity": null, "raman_active": true, "kinetic_energy": "Ag 77%"}, {"frequency_cm-1": 83, "symmetry": "B2u (∥ b)", "relative_intensity": 2, "raman_active": false, "kinetic_energy": "Ag 58%, La 27%"}, {"frequency_cm-1": 84, "symmetry": "B1u (∥ c)", "relative_intensity": 5, "raman_active": false, "kinetic_energy": "Ag 40%, La 30%"}, {"frequency_cm-1": 98, "symmetry": "B1u (∥ c)", "relative_intensity": 2, "raman_active": false, "kinetic_energy": "La 42%, S 19%, Ag 17%"}, {"frequency_cm-1": 102, "symmetry": "Ag", "relative_intensity": null, "raman_active": true, "kinetic_energy": "Ba 66%, Ag 31%"}, {"frequency_cm-1": 113, "symmetry": "B2u (∥ b)", "relative_intensity": 21, "raman_active": false, "kinetic_energy": "Ba 67%, La 22%"}, {"frequency_cm-1": 129, "symmetry": "B2u (∥ b)", "relative_intensity": 0, "raman_active": false, "kinetic_energy": "La 76%"}, {"frequency_cm-1": 153, "symmetry": "B3g", "relative_intensity": null, "raman_active": true, "kinetic_energy": "Se 91%"}, {"frequency_cm-1": 154, "symmetry": "B3u (∥ a)", "relative_intensity": 100, "raman_active": false, "kinetic_energy": "Se 49%, S 24%", "motion": "stretches Ag–Se"}, {"frequency_cm-1": 155, "symmetry": "B1u (∥ c)", "relative_intensity": 67, "raman_active": false, "kinetic_energy": "Se 50%, La 45%"}, {"frequency_cm-1": 158, "symmetry": "B1g", "relative_intensity": null, "raman_active": true, "kinetic_energy": "Se 76%, Ag 16%", "motion": "stretches Ag–Se"}, {"frequency_cm-1": 159, "symmetry": "Ag", "relative_intensity": null, "raman_active": true, "kinetic_energy": "Se 81%", "motion": "stretches Ag–Se"}, {"frequency_cm-1": 161, "symmetry": "Au", "relative_intensity": null, "raman_active": false, "kinetic_energy": "S 82%, La 18%"}, {"frequency_cm-1": 167, "symmetry": "B2u (∥ b)", "relative_intensity": 21, "raman_active": false, "kinetic_energy": "Se 69%, La 20%"}, {"frequency_cm-1": 171, "symmetry": "B3u (∥ a)", "relative_intensity": 48, "raman_active": false, "kinetic_energy": "S 54%, Se 30%"}, {"frequency_cm-1": 177, "symmetry": "B1u (∥ c)", "relative_intensity": 30, "raman_active": false, "kinetic_energy": "S 68%, La 24%"}, {"frequency_cm-1": 183, "symmetry": "B2g", "relative_intensity": null, "raman_active": true, "kinetic_energy": "S 100%"}, {"frequency_cm-1": 186, "symmetry": "B1g", "relative_intensity": null, "raman_active": true, "kinetic_energy": "S 95%"}, {"frequency_cm-1": 212, "symmetry": "B3g", "relative_intensity": null, "raman_active": true, "kinetic_energy": "S 85%"}, {"frequency_cm-1": 218, "symmetry": "B2u (∥ b)", "relative_intensity": 49, "raman_active": false, "kinetic_energy": "S 73%, La 22%"}, {"frequency_cm-1": 227, "symmetry": "Ag", "relative_intensity": null, "raman_active": true, "kinetic_energy": "S 97%"}, {"frequency_cm-1": 232, "symmetry": "B1u (∥ c)", "relative_intensity": 7, "raman_active": false, "kinetic_energy": "S 80%", "motion": "stretches Ag–S"}, {"frequency_cm-1": 248, "symmetry": "B3g", "relative_intensity": null, "raman_active": true, "kinetic_energy": "S 90%", "motion": "stretches Ag–S"}, {"frequency_cm-1": 250, "symmetry": "Ag", "relative_intensity": null, "raman_active": true, "kinetic_energy": "S 93%", "motion": "stretches Ag–S"}, {"frequency_cm-1": 253, "symmetry": "B2u (∥ b)", "relative_intensity": 0, "raman_active": false, "kinetic_energy": "S 87%", "motion": "stretches Ag–S"}]}, "ground_state": {"method": "r²SCAN+rVV10", "program": "dft", "energy_above_hull_meV_per_atom": 22, "magnetic_order": "none"}, "notes_on_the_results": {"notes": ["The Born charges, as means over directions and each element's atoms, are 0.53 for Ag, 2.89 for Ba, 3.83 for La, −2.34 for Se and −2.45 for S. A line's dipole needn't follow from the mean Born charges, since their principal values run from 2.39 to 3.47 for Ba, from 2.47 to 4.55 for La and from −2.90 to −1.84 for S."]}, "run_times": {"this_property": ["r²SCAN+rVV10 finite-difference Γ-point phonons with their ground state (12 atoms, 81 k-points): 2.0 min on 16 vCPUs (AMD EPYC).", "r²SCAN DFPT permittivity and Born charges with their ground state (12 atoms, 81 k-points, further k-points of its own for the field's response): 23 s on 16 vCPUs (AMD EPYC).", "Together these used 39 vCPU-minutes."]}}